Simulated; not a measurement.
{"formula": "C10H26Cl2MgN6O8", "space_group": "P-1", "property": "band gap", "method": {"name": "HSE06, without phonons or spin–orbit coupling, but for the values that name the coupling", "program": "dft", "known_error": "In our tests on crystals of molecules or rare-gas atoms, HSE06's gap was 2 to 4.6 eV narrower than our G₀W₀'s and 3.8 narrower than one measured band gap, though 0.3 above one edge of absorption."}, "notes": ["HSE06's band edges were sought on its k-mesh, at points where the ground state's bands lie at or near their edges, and where its own levels pointed to a narrower gap. So a place that symmetry doesn't fix is usually taken from those bands, and is only rough.", "Coordinates of k are in the reciprocal axes of the conventional cell."], "structure": {"cell": {"a": 7.446, "b": 7.473, "c": 10.121, "alpha": 104.09, "beta": 93.72, "gamma": 116.58}, "sites": [["N", "2i", 0.1209, 0.8455, 0.6071], ["N", "2i", 0.1137, 0.3298, 0.608], ["N", "2i", 0.438, 0.8656, 0.6277], ["H", "2i", 0.0282, 0.4713, 0.7765], ["H", "2i", 0.1392, 0.863, 0.7817], ["H", "2i", 0.1148, 0.0056, 0.2553], ["H", "2i", 0.1596, 0.8454, 0.1469], ["H", "2i", 0.239, 0.8337, 0.9162], ["H", "2i", 0.2851, 0.4072, 0.0722], ["H", "2i", 0.3142, 0.6359, 0.3571], ["H", "2i", 0.3222, 0.2477, 0.6887], ["H", "2i", 0.3201, 0.4729, 0.7963], ["H", "2i", 0.3883, 0.2694, 0.0239], ["H", "2i", 0.4358, 0.4902, 0.6485], ["H", "2i", 0.4787, 0.9716, 0.7236], ["H", "2i", 0.4521, 0.1625, 0.412], ["Mg", "1a", 0, 0, 0], ["C", "2i", 0.0212, 0.6184, 0.3326], ["C", "2i", 0.0642, 0.2162, 0.468], ["C", "2i", 0.2076, 0.6769, 0.4063], ["C", "2i", 0.2564, 0.7976, 0.5478], ["C", "2i", 0.3112, 0.3887, 0.69], ["O", "2i", 0.0646, 0.902, 0.1612], ["O", "2i", 0.1262, 0.8489, 0.8765], ["O", "2i", 0.1948, 0.1755, 0.4163], ["O", "2i", 0.2803, 0.2746, 0.0723], ["Cl", "2i", 0.3669, 0.7316, 0.0746]], "relaxed_in": "r²SCAN+rVV10", "starting_structure": "a measured one from the Crystallography Open Database"}, "values": {"band_gap_eV": 4.51, "gap_type": "indirect", "valence_top_at": "near k = (−0.23, 0.06, 0.42)", "conduction_bottom_at": "zone-boundary point k = (0, 0.5, −0.5)", "least_direct_gap_eV": 4.62, "least_direct_gap_at": "near k = (0.13, 0.22, −0.5)", "band_gap_with_spin_orbit_eV": 4.51}, "ground_state": {"method": "r²SCAN+rVV10", "program": "dft", "energy_above_hull_meV_per_atom": 100, "band_gap_eV": 3.65, "magnetic_order": "none"}, "notes_on_the_results": {"notes": ["Spin–orbit coupling doesn't change the gap in r²SCAN on this structure, and so is taken not to change HSE06's.", "The remaining notes are on the crystal's structure and ground state.", "Its volume ends 11% smaller and its cell's b ends 6% shorter than in the measured structure from which it began. The calculation leaves out thermal and zero-point expansion."]}, "run_times": {"this_property": ["HSE06 single point with band energies (53 atoms, 18 k-points, bands at 10 k-points): 37 s on 16 vCPUs (AMD EPYC).", "r²SCAN single point, 2 runs (53 atoms): 7 s (18 k-points) and 17 s (90 k-points) on 16 vCPUs.", "r²SCAN single point with band energies, 2 runs (53 atoms, 18 k-points): 15 s (bands at 67 k-points) and 23 s (bands at 92 k-points) on 16 vCPUs.", "r²SCAN+SOC single point with band energies (53 atoms, 18 k-points, with a search for the band edges over many further k-points): 17 s on 16 vCPUs (AMD EPYC).", "Together these used 31 vCPU-minutes.", "Of these, the runs added for a study of the band edges with spin–orbit coupling (methods run: r²SCAN, r²SCAN+SOC) used 21 vCPU-minutes.", "A calculation may also rest on runs that weren't added for it."]}}